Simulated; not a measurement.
{"material": "ScZn on 4H-SiC(000-1)", "family": "contacts to silicon carbide", "design": {"semiconductor": "4H-SiC", "face": "(000-1)", "contact": "ScZn"}, "name": "ScZn on 4H-SiC(000-1)", "semiconductor": "4H-SiC", "semiconductor_face": "(000-1)", "contact": "ScZn", "contact_structure": "relaxed from COD 1527719", "contact_space_group": "Pm-3m", "spin": "none, so any magnetic order is left out", "terminating_element": null, "segregated_element": null, "method": "Periodic cells of alternating semiconductor and contact, each with two interfaces and its own orientation of the contact, which takes the strain. The learned potential PET-MAD chose each cell's endings and arrangement. Our DFT code then relaxed all but the semiconductor's middle in r²SCAN (PAW, 480 eV). A barrier joins r²SCAN's Fermi level to the bulk's HSE06 band edges through the electrostatic potential in that middle, with spin–orbit coupling in the valence edge. It is the named face's, and the interface energy is the mean of that face's and the opposite one's. The interface energy is against the bulk semiconductor and the strained contact, whose strain energy is the learned potential's, at the chemical potentials given, which are in the middle of any range that is left free, and against the pure element for any added atoms. That with no reservoir has each cell at the potentials that favour it least, of those that the two crystals allow. A relaxation has settled once its forces are under 0.12 eV/Å and the next step promises under 0.03 eV, or once they are under 0.35 eV/Å and two steps have gained under 0.03 eV.", "check_against_measurements": {"summary": "This method failed its comparison with measurements on such contacts. Against 8 published barriers of cleanly laid or reacted contacts on bare 6H-SiC, it was 0.39 eV off (root mean square), and 0.18 eV too high on average. Seven more, on oxygen-covered 3C-SiC, were 0.71 eV too low. Over all 15, the difference between two contacts was 0.51 eV off, which is worse than the 0.41 eV of predicting none, and had the right sign in only 12 of 23 pairs that differ by 0.2 eV or more. Most compounds, and interface energies, are unchecked. The calculated gaps are 0.11 to 0.14 eV under the measured ones in Hara's thesis (Kyoto University). So these values are this method's, and aren't known to be a real contact's.", "properties": {}}, "notes": ["on this polar face the barrier is rough, as the potential's slope in the semiconductor's middle is followed in a straight line to the face", "every interface is clean and at 0 K; the search lets the outer 3 to 4 Å of each crystal mix, which for a reactive metal can take up most or all of the contact, as that may be only 11 Å thick", "the search is short and can miss the lowest arrangement, and the barriers have no image lowering or band bending", "the k-mesh is shifted to leave out the zone's centre, so states at a band's very edge aren't sampled; a negative barrier means that the Fermi level lies in the band, and its size is rough", "VASP supplied the band edges' small steps from the k-mesh to the true extrema, and the spin–orbit shift", "the search could add or remove outer atoms, so the element that meets the contact needn't be the one that usually ends this face"], "electron_barrier_eV": 1.24, "hole_barrier_eV": 1.9, "hse06_band_gap_eV": 3.14, "interface_energy_J_per_m2": 1.58, "interface_energy_with_no_reservoir_J_per_m2": 1.9, "values_are": "means over the cells", "cells_without_a_result": 0, "barrier_standard_error_eV": 0.19, "barrier_standard_error_is": "from the 0.27 eV by which such a contact's cells usually scatter", "chemical_potentials_against_the_elements_eV": {"Si": -0.36, "C": -0.36, "Sc": -0.43, "Zn": -0.43}, "cells": [{"contact_face": "(111)", "contact_strains_percent": [-0.2, -0.2], "area_angstrom2": 57.4, "formula": "C60Sc20Si56Zn18", "electron_barrier_eV": 1.05, "hole_barrier_eV": 2.08, "interface_energy_J_per_m2": 1.45, "rough_electron_barrier_at_the_opposite_face_eV": 1.6, "k_mesh": [4, 4, 1], "largest_force_eV_per_angstrom": 0.157, "relaxation_settled": true, "thickest_mixed_layer_angstrom": 0.0, "contact_atoms": 38, "contact_atoms_over_3.6_angstrom_from_the_semiconductors": 23, "structure_from_the_learned_potential": {"lattice_angstrom": [[6.152, 5.327, 0.0], [-7.689, 2.664, 0.0], [1.667, 0.682, 33.066]], "species": ["Sc", "Sc", "Sc", "Zn", "Zn", "Zn", "Sc", "C", "C", "Sc", "Sc", "C", "C", "Si", "Si", "Si", "Si", "Si", "C", "C", "C", "C", "C", "C", "C", "Si", "Si", "Si", "Si", "Si", "Si", "Si", "Si", "Si", "C", "C", "C", "C", "C", "C", "C", "Si", "Si", "Si", "Si", "Si", "Si", "Si", "C", "C", "C", "C", "C", "C", "C", "Si", "Si", "Si", "Si", "Si", "Si", "Si", "C", "C", "C", "C", "C", "C", "C", "Si", "Si", "Si", "Si", "Si", "Si", "Si", "C", "C", "C", "C", "C", "C", "C", "Si", "Si", "Si", "Si", "Si", "Si", "Si", "C", "C", "C", "C", "C", "C", "C", "Si", "Si", "Si", "Si", "Si", "Si", "Si", "C", "C", "C", "C", "C", "C", "C", "Si", "Si", "Si", "Si", "Si", "Si", "Si", "C", "C", "C", "C", "C", "C", "C", "Sc", "Sc", "Sc", "Sc", "Sc", "Zn", "Zn", "Zn", "Zn", "Zn", "Zn", "Sc", "Sc", "Sc", "Zn", "Zn", "Zn", "Sc", "Sc", "Sc", "Zn", "Zn", "Zn", "Sc", "Sc", "Sc", "Zn", "Zn", "Zn"], "cartesian_positions_angstrom": [[-0.477, 4.401, -11.94], [4.508, 5.163, -11.71], [-4.93, 3.828, -11.81], [1.828, 6.26, -11.754], [0.277, 1.901, -11.012], [-2.873, 5.458, -10.027], [0.019, 6.968, -9.946], [-0.307, 3.698, -9.888], [-5.869, 3.814, -9.849], [-2.409, 2.668, -10.269], [1.959, 3.943, -10.007], [3.618, 5.838, -9.696], [2.211, 6.26, -9.693], [-6.128, 3.668, -7.995], [-0.111, 3.559, -8.009], [-1.607, 6.208, -7.878], [-1.656, 0.82, -7.928], [1.63, 6.234, -7.845], [0.014, 7.131, -7.404], [-0.058, 1.764, -7.377], [1.543, 4.401, -7.368], [-1.528, 4.475, -7.181], [4.632, 4.456, -7.152], [-4.625, 4.417, -7.154], [-3.056, 1.818, -7.184], [3.198, 3.478, -7.791], [-3.079, 3.636, -7.825], [-0.017, 1.772, -5.417], [1.539, 4.419, -5.399], [-4.619, 4.432, -5.308], [4.62, 4.45, -5.301], [-3.067, 1.794, -5.32], [-1.529, 4.448, -5.323], [-0.003, 7.11, -5.412], [-6.172, 3.544, -4.747], [3.07, 3.556, -4.714], [-3.071, 3.561, -4.691], [-1.522, 6.226, -4.72], [-1.534, 0.9, -4.711], [0.01, 3.54, -4.744], [1.529, 6.208, -4.763], [-6.152, 3.552, -2.832], [3.076, 3.552, -2.832], [-3.076, 3.552, -2.832], [-1.538, 6.215, -2.832], [-1.538, 0.888, -2.832], [0.0, 3.552, -2.832], [1.538, 6.215, -2.832], [-4.614, 2.664, -2.209], [-3.076, 5.327, -2.209], [-1.538, 2.664, -2.209], [0.0, 5.327, -2.209], [0.0, 0.0, -2.209], [1.538, 2.664, -2.209], [3.076, 5.327, -2.209], [-4.614, 2.664, -0.315], [-3.076, 5.327, -0.315], [-1.538, 2.664, -0.315], [0.0, 5.327, -0.315], [0.0, 0.0, -0.315], [1.538, 2.664, -0.315], [3.076, 5.327, -0.315], [-6.152, 3.552, 0.315], [3.076, 3.552, 0.315], [-3.076, 3.552, 0.315], [-1.538, 6.215, 0.315], [-1.538, 0.888, 0.315], [0.0, 3.552, 0.315], [1.538, 6.215, 0.315], [-6.152, 3.552, 2.203], [3.076, 3.552, 2.203], [-3.076, 3.552, 2.203], [-1.538, 6.215, 2.203], [-1.538, 0.888, 2.203], [0.0, 3.552, 2.203], [1.538, 6.215, 2.203], [0.0, 1.776, 2.826], [1.538, 4.44, 2.826], [-4.614, 4.44, 2.826], [4.614, 4.44, 2.826], [-3.076, 1.776, 2.826], [-1.538, 4.44, 2.826], [0.0, 7.103, 2.826], [0.002, 1.776, 4.719], [1.538, 4.44, 4.719], [-4.614, 4.439, 4.72], [4.613, 4.437, 4.717], [-3.076, 1.776, 4.716], [-1.537, 4.437, 4.719], [-0.002, 7.104, 4.719], [-6.15, 3.55, 5.36], [3.076, 3.551, 5.358], [-3.076, 3.55, 5.358], [-1.54, 6.211, 5.356], [-1.539, 0.887, 5.347], [0.002, 3.552, 5.357], [1.536, 6.217, 5.353], [-1.543, 0.886, 7.219], [1.537, 6.223, 7.228], [-1.545, 6.209, 7.234], [-3.072, 3.544, 7.238], [0.007, 3.546, 7.237], [3.07, 3.548, 7.239], [-6.149, 3.551, 7.242], [6.141, 5.319, 7.843], [3.067, 5.331, 7.85], [-1.529, 2.657, 7.859], [0.003, 5.331, 7.86], [-4.608, 2.66, 7.881], [1.54, 2.664, 7.875], [-3.08, 5.319, 7.876], [-0.004, 0.022, 9.716], [0.009, 5.346, 9.738], [3.054, 5.355, 9.734], [-1.507, 2.617, 9.745], [-3.13, 5.295, 9.763], [-4.566, 2.694, 9.784], [1.554, 2.622, 9.776], [-6.162, 3.534, 10.375], [-1.552, 0.87, 10.413], [-1.541, 6.216, 10.419], [0.016, 3.553, 10.419], [-3.023, 3.513, 10.442], [3.062, 3.577, 10.423], [1.541, 6.237, 10.479], [-1.551, 4.381, 11.914], [4.638, 4.435, 11.936], [0.038, 7.311, 11.986], [1.554, 4.348, 12.003], [-2.953, 1.718, 12.427], [-0.036, 1.691, 12.376], [2.049, 2.195, 13.809], [-1.212, 5.988, 14.145], [-0.769, 3.246, 14.273], [3.66, 4.269, 14.386], [-5.072, 2.38, 14.428], [-0.174, 0.593, 15.005], [-3.217, 4.294, 15.155], [1.232, 5.071, 15.181], [-1.21, 6.01, 16.631], [1.856, 2.457, 16.35], [-2.789, 1.55, 15.785], [-0.742, 3.263, 17.139], [-5.299, 2.474, 17.216], [3.9, 4.258, 17.207], [-0.15, 0.623, 18.185], [1.242, 5.088, 18.113], [-3.237, 4.299, 18.181], [-1.21, 6.001, 19.354], [1.845, 2.462, 19.161], [-2.78, 1.555, 18.772], [-0.835, 3.17, 20.007], [-5.117, 2.465, 20.125], [3.858, 4.418, 20.129]]}, "structure_relaxed_in_r2scan": {"lattice_angstrom": [[6.152, 5.327, 0.0], [-7.689, 2.664, 0.0], [1.671, 0.568, 33.073]], "species": ["Sc", "Sc", "Sc", "Zn", "Zn", "Zn", "Sc", "C", "C", "Sc", "Sc", "C", "C", "Si", "Si", "Si", "Si", "Si", "C", "C", "C", "C", "C", "C", "C", "Si", "Si", "Si", "Si", "Si", "Si", "Si", "Si", "Si", "C", "C", "C", "C", "C", "C", "C", "Si", "Si", "Si", "Si", "Si", "Si", "Si", "C", "C", "C", "C", "C", "C", "C", "Si", "Si", "Si", "Si", "Si", "Si", "Si", "C", "C", "C", "C", "C", "C", "C", "Si", "Si", "Si", "Si", "Si", "Si", "Si", "C", "C", "C", "C", "C", "C", "C", "Si", "Si", "Si", "Si", "Si", "Si", "Si", "C", "C", "C", "C", "C", "C", "C", "Si", "Si", "Si", "Si", "Si", "Si", "Si", "C", "C", "C", "C", "C", "C", "C", "Si", "Si", "Si", "Si", "Si", "Si", "Si", "C", "C", "C", "C", "C", "C", "C", "Sc", "Sc", "Sc", "Sc", "Sc", "Zn", "Zn", "Zn", "Zn", "Zn", "Zn", "Sc", "Sc", "Sc", "Zn", "Zn", "Zn", "Sc", "Sc", "Sc", "Zn", "Zn", "Zn", "Sc", "Sc", "Sc", "Zn", "Zn", "Zn"], "cartesian_positions_angstrom": [[-0.442, 4.437, -11.923], [4.542, 5.265, -11.742], [-4.942, 3.861, -11.804], [1.838, 6.313, -11.733], [0.277, 1.953, -10.961], [-2.74, 5.524, -10.076], [0.063, 6.98, -9.894], [-0.296, 3.718, -9.88], [-5.916, 3.808, -9.862], [-2.377, 2.69, -10.272], [2.032, 3.979, -10.087], [3.664, 5.862, -9.713], [2.225, 6.271, -9.694], [-6.134, 3.679, -8.004], [-0.106, 3.574, -8.007], [-1.624, 6.2, -7.874], [-1.641, 0.824, -7.909], [1.646, 6.224, -7.837], [0.013, 7.123, -7.416], [-0.054, 1.775, -7.363], [1.532, 4.412, -7.331], [-1.544, 4.466, -7.188], [4.62, 4.452, -7.157], [-4.625, 4.422, -7.174], [-3.055, 1.8, -7.16], [3.169, 3.492, -7.817], [-3.092, 3.603, -7.857], [-0.017, 1.773, -5.412], [1.533, 4.42, -5.388], [-4.618, 4.43, -5.324], [4.616, 4.446, -5.306], [-3.065, 1.786, -5.313], [-1.532, 4.443, -5.331], [-0.001, 7.108, -5.408], [-6.168, 3.544, -4.744], [3.07, 3.551, -4.71], [-3.074, 3.558, -4.69], [-1.525, 6.222, -4.717], [-1.532, 0.895, -4.701], [0.005, 3.538, -4.733], [1.528, 6.208, -4.746], [-6.152, 3.552, -2.832], [3.076, 3.552, -2.832], [-3.076, 3.552, -2.832], [-1.538, 6.215, -2.832], [-1.538, 0.888, -2.832], [0.0, 3.552, -2.832], [1.538, 6.215, -2.832], [-4.614, 2.664, -2.209], [-3.076, 5.327, -2.209], [-1.538, 2.664, -2.209], [0.0, 5.327, -2.209], [0.0, 0.0, -2.209], [1.538, 2.664, -2.209], [3.076, 5.327, -2.209], [-4.614, 2.664, -0.315], [-3.076, 5.327, -0.315], [-1.538, 2.664, -0.315], [0.0, 5.327, -0.315], [0.0, 0.0, -0.315], [1.538, 2.664, -0.315], [3.076, 5.327, -0.315], [-6.152, 3.552, 0.315], [3.076, 3.552, 0.315], [-3.076, 3.552, 0.315], [-1.538, 6.215, 0.315], [-1.538, 0.888, 0.315], [0.0, 3.552, 0.315], [1.538, 6.215, 0.315], [-6.152, 3.552, 2.203], [3.076, 3.552, 2.203], [-3.076, 3.552, 2.203], [-1.538, 6.215, 2.203], [-1.538, 0.888, 2.203], [0.0, 3.552, 2.203], [1.538, 6.215, 2.203], [0.0, 1.776, 2.826], [1.538, 4.44, 2.826], [-4.614, 4.44, 2.826], [4.614, 4.44, 2.826], [-3.076, 1.776, 2.826], [-1.538, 4.44, 2.826], [0.0, 7.103, 2.826], [0.001, 1.778, 4.72], [1.539, 4.441, 4.719], [-4.614, 4.441, 4.721], [4.612, 4.44, 4.718], [-3.077, 1.779, 4.716], [-1.537, 4.439, 4.719], [-0.002, 7.106, 4.719], [-6.151, 3.553, 5.357], [3.076, 3.552, 5.356], [-3.075, 3.554, 5.354], [-1.54, 6.214, 5.351], [-1.54, 0.89, 5.345], [0.002, 3.554, 5.355], [1.536, 6.219, 5.348], [-1.546, 0.89, 7.227], [1.54, 6.226, 7.23], [-1.545, 6.216, 7.236], [-3.07, 3.549, 7.242], [0.009, 3.551, 7.243], [3.069, 3.555, 7.246], [-6.148, 3.556, 7.248], [6.139, 5.324, 7.841], [3.064, 5.336, 7.855], [-1.527, 2.662, 7.856], [0.002, 5.34, 7.854], [-4.605, 2.663, 7.873], [1.54, 2.668, 7.875], [-3.077, 5.325, 7.87], [-0.005, 0.039, 9.719], [0.015, 5.353, 9.735], [3.062, 5.357, 9.753], [-1.509, 2.628, 9.746], [-3.13, 5.305, 9.761], [-4.57, 2.698, 9.779], [1.553, 2.634, 9.785], [-6.159, 3.538, 10.36], [-1.552, 0.88, 10.397], [-1.542, 6.224, 10.416], [0.015, 3.575, 10.4], [-3.028, 3.525, 10.432], [3.07, 3.576, 10.412], [1.536, 6.239, 10.472], [-1.543, 4.388, 11.877], [4.64, 4.469, 11.955], [0.032, 7.32, 11.967], [1.575, 4.368, 12.026], [-2.944, 1.713, 12.464], [-0.069, 1.627, 12.534], [1.968, 2.27, 13.978], [-1.207, 5.968, 14.111], [-0.826, 3.226, 14.292], [3.651, 4.322, 14.426], [-5.062, 2.379, 14.43], [-0.143, 0.551, 15.159], [-3.222, 4.319, 15.24], [1.197, 5.052, 15.217], [-1.204, 5.954, 16.67], [1.904, 2.447, 16.481], [-2.811, 1.539, 15.805], [-0.73, 3.211, 17.166], [-5.3, 2.467, 17.264], [3.912, 4.275, 17.242], [-0.141, 0.594, 18.233], [1.231, 5.084, 18.115], [-3.19, 4.294, 18.163], [-1.221, 5.964, 19.446], [1.886, 2.451, 19.226], [-2.77, 1.536, 18.787], [-0.856, 3.152, 20.004], [-5.097, 2.362, 20.169], [3.895, 4.412, 20.128]]}}, {"contact_face": "(111)", "contact_strains_percent": [-2.0, -2.0], "area_angstrom2": 73.7, "formula": "C77Sc29Si72Zn26", "electron_barrier_eV": 1.42, "hole_barrier_eV": 1.72, "interface_energy_J_per_m2": 1.7, "rough_electron_barrier_at_the_opposite_face_eV": 1.15, "k_mesh": [4, 4, 1], "largest_force_eV_per_angstrom": 0.084, "relaxation_settled": true, "thickest_mixed_layer_angstrom": 0.2, "contact_atoms": 55, "contact_atoms_over_3.6_angstrom_from_the_semiconductors": 34, "structure_from_the_learned_potential": {"lattice_angstrom": [[9.227, 0.0, 0.0], [4.614, 7.991, 0.0], [0.847, 1.612, 34.537]], "species": ["Zn", "Zn", "Zn", "Zn", "Sc", "Sc", "Sc", "Sc", "Zn", "Zn", "Zn", "Zn", "Sc", "C", "Sc", "C", "C", "Sc", "C", "Sc", "C", "Si", "Si", "Si", "Si", "Si", "C", "C", "C", "C", "C", "C", "C", "Si", "C", "Si", "C", "Si", "Si", "Si", "Si", "Si", "Si", "Si", "Si", "Si", "Si", "Si", "C", "C", "C", "C", "C", "C", "C", "C", "C", "Si", "Si", "Si", "Si", "Si", "Si", "Si", "Si", "Si", "C", "C", "C", "C", "C", "C", "C", "C", "C", "Si", "Si", "Si", "Si", "Si", "Si", "Si", "Si", "Si", "C", "C", "C", "C", "C", "C", "C", "C", "C", "Si", "Si", "Si", "Si", "Si", "Si", "Si", "Si", "Si", "C", "C", "C", "C", "C", "C", "C", "C", "C", "Si", "Si", "Si", "Si", "Si", "Si", "Si", "Si", "Si", "C", "C", "C", "C", "C", "C", "C", "C", "C", "Si", "Si", "Si", "Si", "Si", "Si", "Si", "Si", "Si", "C", "C", "C", "C", "C", "C", "C", "C", "C", "Si", "Si", "Si", "Si", "Si", "Si", "Si", "Si", "Si", "C", "C", "C", "C", "C", "C", "C", "C", "C", "Sc", "Sc", "Sc", "Zn", "Sc", "Sc", "Zn", "Zn", "Zn", "Zn", "Zn", "Sc", "Sc", "Sc", "Sc", "Zn", "Zn", "Zn", "Zn", "Sc", "Sc", "Sc", "Sc", "Zn", "Zn", "Zn", "Zn", "Sc", "Sc", "Sc", "Sc", "Zn", "Zn", "Zn", "Zn", "Sc", "Sc", "Sc", "Sc"], "cartesian_positions_angstrom": [[3.724, 4.852, -13.1], [8.46, 4.777, -12.951], [6.114, 0.832, -13.113], [1.376, 0.784, -12.783], [5.956, 3.522, -12.169], [12.887, 7.355, -11.838], [10.805, 3.438, -11.671], [8.58, 7.617, -11.619], [6.119, 6.528, -11.095], [8.375, 2.418, -11.571], [10.635, 6.012, -11.224], [3.412, 1.909, -10.3], [4.202, 4.661, -10.099], [6.082, 3.543, -9.95], [7.991, 4.746, -10.098], [4.466, 6.781, -9.811], [9.517, 3.27, -9.878], [6.42, 1.38, -10.017], [9.996, 7.101, -9.687], [0.461, 1.013, -9.852], [4.59, 0.305, -9.542], [6.132, 3.566, -8.039], [4.586, 6.384, -7.966], [9.317, 3.468, -8.006], [10.641, 6.344, -7.942], [4.565, 0.814, -7.757], [7.72, 4.387, -7.38], [4.597, 4.501, -7.427], [6.137, 1.785, -7.325], [12.243, 7.108, -7.23], [3.144, 1.819, -7.138], [10.752, 4.49, -7.379], [6.154, 7.063, -7.169], [3.044, 3.506, -7.953], [9.3, 1.745, -7.246], [7.679, 6.238, -7.85], [9.17, 7.084, -7.082], [7.738, 0.876, -7.812], [1.691, 0.853, -7.698], [6.151, 1.784, -5.384], [7.687, 4.422, -5.419], [9.212, 7.082, -5.258], [9.244, 1.764, -5.346], [10.759, 4.464, -5.411], [12.281, 7.102, -5.348], [3.094, 1.798, -5.281], [4.596, 4.468, -5.434], [6.146, 7.082, -5.312], [7.683, 0.896, -4.739], [9.224, 3.549, -4.764], [10.77, 6.212, -4.71], [1.547, 0.882, -4.705], [3.07, 3.582, -4.743], [4.592, 6.219, -4.737], [4.629, 0.892, -4.702], [6.137, 3.56, -4.782], [7.676, 6.177, -4.707], [7.69, 0.888, -2.832], [9.227, 3.552, -2.832], [10.765, 6.215, -2.832], [1.538, 0.888, -2.832], [3.076, 3.552, -2.832], [4.614, 6.215, -2.832], [4.614, 0.888, -2.832], [6.152, 3.552, -2.832], [7.69, 6.215, -2.832], [0.0, 0.0, -2.209], [1.538, 2.664, -2.209], [3.076, 5.327, -2.209], [3.076, 0.0, -2.209], [4.614, 2.664, -2.209], [6.152, 5.327, -2.209], [6.152, 0.0, -2.209], [7.69, 2.664, -2.209], [9.227, 5.327, -2.209], [0.0, 0.0, -0.315], [1.538, 2.664, -0.315], [3.076, 5.327, -0.315], [3.076, 0.0, -0.315], [4.614, 2.664, -0.315], [6.152, 5.327, -0.315], [6.152, 0.0, -0.315], [7.69, 2.664, -0.315], [9.227, 5.327, -0.315], [7.69, 0.888, 0.315], [9.227, 3.552, 0.315], [10.765, 6.215, 0.315], [1.538, 0.888, 0.315], [3.076, 3.552, 0.315], [4.614, 6.215, 0.315], [4.614, 0.888, 0.315], [6.152, 3.552, 0.315], [7.69, 6.215, 0.315], [7.69, 0.888, 2.203], [9.227, 3.552, 2.203], [10.765, 6.215, 2.203], [1.538, 0.888, 2.203], [3.076, 3.552, 2.203], [4.614, 6.215, 2.203], [4.614, 0.888, 2.203], [6.152, 3.552, 2.203], [7.69, 6.215, 2.203], [6.152, 1.776, 2.826], [7.69, 4.44, 2.826], [9.227, 7.103, 2.826], [9.227, 1.776, 2.826], [10.765, 4.44, 2.826], [12.303, 7.103, 2.826], [3.076, 1.776, 2.826], [4.614, 4.44, 2.826], [6.152, 7.103, 2.826], [6.154, 1.774, 4.719], [7.691, 4.44, 4.721], [9.228, 7.101, 4.719], [9.228, 1.778, 4.723], [10.763, 4.438, 4.721], [12.301, 7.102, 4.724], [3.072, 1.776, 4.719], [4.614, 4.441, 4.724], [6.153, 7.101, 4.724], [7.693, 0.886, 5.357], [9.226, 3.552, 5.36], [10.764, 6.212, 5.358], [1.535, 0.884, 5.358], [3.074, 3.553, 5.35], [4.612, 6.217, 5.366], [4.612, 0.886, 5.342], [6.153, 3.551, 5.349], [7.691, 6.215, 5.357], [4.613, 0.888, 7.218], [7.684, 0.883, 7.241], [6.149, 3.548, 7.234], [1.542, 0.883, 7.242], [3.078, 3.547, 7.235], [10.762, 6.216, 7.245], [7.691, 6.216, 7.245], [9.226, 3.551, 7.246], [4.613, 6.209, 7.259], [7.68, 2.654, 7.849], [4.614, 2.652, 7.842], [6.141, 0.003, 7.856], [1.545, 2.654, 7.85], [3.085, 0.003, 7.856], [9.227, 5.334, 7.864], [6.157, 5.325, 7.881], [12.297, 5.325, 7.881], [-0.0, -0.004, 7.886], [7.707, 2.66, 9.743], [4.613, 2.654, 9.736], [6.107, 0.019, 9.751], [10.749, 2.66, 9.742], [3.122, 0.02, 9.753], [12.267, 5.271, 9.778], [9.228, 5.321, 9.77], [9.228, 0.074, 9.782], [6.19, 5.272, 9.778], [9.228, 3.547, 10.302], [6.145, 3.514, 10.381], [3.082, 3.514, 10.383], [7.651, 0.884, 10.439], [10.751, 6.239, 10.441], [1.578, 0.886, 10.44], [7.706, 6.239, 10.44], [4.615, 6.194, 10.452], [4.615, 0.915, 10.485], [12.293, 7.053, 11.912], [6.167, 7.057, 11.914], [6.362, 2.008, 12.11], [4.615, 4.4, 12.123], [2.853, 2.02, 12.124], [9.23, 6.761, 12.297], [9.211, 3.534, 12.284], [9.23, 1.136, 13.795], [6.99, 4.978, 13.78], [11.488, 4.989, 13.805], [4.622, 1.008, 14.076], [4.614, 3.693, 14.748], [6.99, 7.721, 14.838], [11.484, 7.711, 14.836], [9.244, 3.806, 14.882], [6.954, 2.415, 15.374], [9.24, 6.429, 15.779], [2.291, 2.415, 15.434], [4.623, 6.409, 14.538], [11.698, 5.082, 16.69], [9.234, 1.025, 16.674], [6.762, 5.095, 16.629], [4.622, 1.174, 16.808], [4.631, 3.764, 17.894], [6.949, 7.737, 17.733], [9.24, 3.818, 17.631], [11.504, 7.719, 17.703], [9.205, 6.41, 18.623], [7.0, 2.423, 18.532], [4.635, 6.471, 18.608], [2.263, 2.413, 18.604], [11.587, 5.118, 19.648], [9.231, 1.06, 19.735], [6.854, 5.062, 19.527], [4.646, 1.169, 19.67], [7.024, 7.808, 20.654], [4.537, 3.719, 20.724], [11.478, 7.756, 20.543], [9.278, 3.761, 20.442]]}, "structure_relaxed_in_r2scan": {"lattice_angstrom": [[9.227, 0.0, 0.0], [4.614, 7.991, 0.0], [0.82, 1.596, 34.549]], "species": ["Zn", "Zn", "Zn", "Zn", "Sc", "Sc", "Sc", "Sc", "Zn", "Zn", "Zn", "Zn", "Sc", "C", "Sc", "C", "C", "Sc", "C", "Sc", "C", "Si", "Si", "Si", "Si", "Si", "C", "C", "C", "C", "C", "C", "C", "Si", "C", "Si", "C", "Si", "Si", "Si", "Si", "Si", "Si", "Si", "Si", "Si", "Si", "Si", "C", "C", "C", "C", "C", "C", "C", "C", "C", "Si", "Si", "Si", "Si", "Si", "Si", "Si", "Si", "Si", "C", "C", "C", "C", "C", "C", "C", "C", "C", "Si", "Si", "Si", "Si", "Si", "Si", "Si", "Si", "Si", "C", "C", "C", "C", "C", "C", "C", "C", "C", "Si", "Si", "Si", "Si", "Si", "Si", "Si", "Si", "Si", "C", "C", "C", "C", "C", "C", "C", "C", "C", "Si", "Si", "Si", "Si", "Si", "Si", "Si", "Si", "Si", "C", "C", "C", "C", "C", "C", "C", "C", "C", "Si", "Si", "Si", "Si", "Si", "Si", "Si", "Si", "Si", "C", "C", "C", "C", "C", "C", "C", "C", "C", "Si", "Si", "Si", "Si", "Si", "Si", "Si", "Si", "Si", "C", "C", "C", "C", "C", "C", "C", "C", "C", "Sc", "Sc", "Sc", "Zn", "Sc", "Sc", "Zn", "Zn", "Zn", "Zn", "Zn", "Sc", "Sc", "Sc", "Sc", "Zn", "Zn", "Zn", "Zn", "Sc", "Sc", "Sc", "Sc", "Zn", "Zn", "Zn", "Zn", "Sc", "Sc", "Sc", "Sc", "Zn", "Zn", "Zn", "Zn", "Sc", "Sc", "Sc", "Sc"], "cartesian_positions_angstrom": [[3.734, 4.814, -13.132], [8.533, 4.74, -12.928], [6.149, 0.85, -13.115], [1.326, 0.769, -12.701], [5.99, 3.56, -12.186], [12.892, 7.271, -11.802], [10.821, 3.405, -11.65], [8.601, 7.601, -11.559], [6.131, 6.543, -10.981], [8.413, 2.38, -11.594], [10.605, 5.972, -11.187], [3.229, 1.804, -10.147], [4.192, 4.599, -10.116], [6.082, 3.544, -9.926], [7.985, 4.684, -10.094], [4.457, 6.733, -9.803], [9.538, 3.247, -9.872], [6.368, 1.403, -10.115], [9.975, 7.101, -9.688], [0.346, 1.002, -9.77], [4.607, 0.323, -9.529], [6.131, 3.565, -8.036], [4.579, 6.378, -7.969], [9.326, 3.462, -8.008], [10.652, 6.331, -7.93], [4.6, 0.824, -7.738], [7.722, 4.387, -7.388], [4.612, 4.513, -7.392], [6.141, 1.8, -7.289], [12.238, 7.113, -7.233], [3.153, 1.817, -7.139], [10.765, 4.478, -7.355], [6.149, 7.086, -7.189], [3.066, 3.521, -7.927], [9.294, 1.735, -7.249], [7.659, 6.242, -7.897], [9.164, 7.08, -7.102], [7.702, 0.882, -7.833], [1.702, 0.868, -7.714], [6.156, 1.791, -5.364], [7.702, 4.423, -5.424], [9.207, 7.086, -5.278], [9.245, 1.765, -5.352], [10.765, 4.456, -5.401], [12.278, 7.103, -5.35], [3.099, 1.795, -5.282], [4.612, 4.468, -5.423], [6.151, 7.088, -5.318], [7.69, 0.895, -4.73], [9.236, 3.55, -4.757], [10.759, 6.208, -4.706], [1.551, 0.885, -4.703], [3.08, 3.581, -4.738], [4.599, 6.22, -4.728], [4.63, 0.89, -4.695], [6.148, 3.567, -4.768], [7.678, 6.185, -4.706], [7.69, 0.888, -2.832], [9.227, 3.552, -2.832], [10.765, 6.215, -2.832], [1.538, 0.888, -2.832], [3.076, 3.552, -2.832], [4.614, 6.215, -2.832], [4.614, 0.888, -2.832], [6.152, 3.552, -2.832], [7.69, 6.215, -2.832], [0.0, 0.0, -2.209], [1.538, 2.664, -2.209], [3.076, 5.327, -2.209], [3.076, 0.0, -2.209], [4.614, 2.664, -2.209], [6.152, 5.327, -2.209], [6.152, 0.0, -2.209], [7.69, 2.664, -2.209], [9.227, 5.327, -2.209], [0.0, 0.0, -0.315], [1.538, 2.664, -0.315], [3.076, 5.327, -0.315], [3.076, 0.0, -0.315], [4.614, 2.664, -0.315], [6.152, 5.327, -0.315], [6.152, 0.0, -0.315], [7.69, 2.664, -0.315], [9.227, 5.327, -0.315], [7.69, 0.888, 0.315], [9.227, 3.552, 0.315], [10.765, 6.215, 0.315], [1.538, 0.888, 0.315], [3.076, 3.552, 0.315], [4.614, 6.215, 0.315], [4.614, 0.888, 0.315], [6.152, 3.552, 0.315], [7.69, 6.215, 0.315], [7.69, 0.888, 2.203], [9.227, 3.552, 2.203], [10.765, 6.215, 2.203], [1.538, 0.888, 2.203], [3.076, 3.552, 2.203], [4.614, 6.215, 2.203], [4.614, 0.888, 2.203], [6.152, 3.552, 2.203], [7.69, 6.215, 2.203], [6.152, 1.776, 2.826], [7.69, 4.44, 2.826], [9.227, 7.103, 2.826], [9.227, 1.776, 2.826], [10.765, 4.44, 2.826], [12.303, 7.103, 2.826], [3.076, 1.776, 2.826], [4.614, 4.44, 2.826], [6.152, 7.103, 2.826], [6.155, 1.779, 4.72], [7.693, 4.442, 4.721], [9.229, 7.103, 4.719], [9.23, 1.778, 4.722], [10.766, 4.442, 4.72], [12.306, 7.103, 4.723], [3.077, 1.778, 4.719], [4.616, 4.443, 4.723], [6.153, 7.104, 4.724], [7.694, 0.888, 5.351], [9.23, 3.554, 5.354], [10.768, 6.216, 5.352], [1.539, 0.888, 5.352], [3.076, 3.557, 5.348], [4.616, 6.218, 5.365], [4.616, 0.888, 5.338], [6.155, 3.557, 5.35], [7.691, 6.217, 5.354], [4.618, 0.894, 7.22], [7.688, 0.892, 7.239], [6.154, 3.551, 7.239], [1.549, 0.891, 7.24], [3.082, 3.551, 7.237], [10.765, 6.221, 7.242], [7.698, 6.223, 7.245], [9.23, 3.556, 7.246], [4.618, 6.218, 7.262], [7.687, 2.661, 7.852], [4.616, 2.66, 7.837], [6.15, 0.007, 7.846], [1.548, 2.661, 7.852], [3.088, 0.008, 7.855], [9.231, 5.339, 7.864], [6.161, 5.333, 7.879], [12.303, 5.332, 7.879], [0.005, 0.007, 7.881], [7.707, 2.676, 9.751], [4.614, 2.654, 9.734], [6.115, 0.03, 9.742], [10.754, 2.677, 9.747], [3.132, 0.038, 9.756], [12.269, 5.277, 9.774], [9.234, 5.323, 9.768], [9.234, 0.086, 9.771], [6.197, 5.278, 9.774], [9.232, 3.555, 10.312], [6.137, 3.527, 10.384], [3.096, 3.528, 10.394], [7.658, 0.888, 10.426], [10.758, 6.253, 10.427], [1.583, 0.892, 10.435], [7.712, 6.255, 10.433], [4.623, 6.214, 10.457], [4.631, 0.919, 10.44], [12.281, 7.063, 11.882], [6.19, 7.065, 11.885], [6.376, 2.021, 12.131], [4.626, 4.355, 12.122], [2.732, 2.097, 12.196], [9.242, 6.69, 12.33], [9.208, 3.532, 12.305], [9.229, 1.159, 13.815], [6.969, 4.934, 13.785], [11.457, 5.004, 13.818], [4.578, 0.978, 14.023], [4.594, 3.64, 14.786], [6.981, 7.709, 14.881], [11.469, 7.717, 14.838], [9.238, 3.788, 14.871], [6.965, 2.423, 15.468], [9.256, 6.402, 15.824], [2.26, 2.401, 15.527], [4.614, 6.375, 14.48], [11.699, 5.078, 16.733], [9.212, 0.99, 16.732], [6.715, 5.096, 16.657], [4.603, 1.146, 16.805], [4.63, 3.731, 17.958], [6.933, 7.725, 17.747], [9.228, 3.808, 17.585], [11.447, 7.683, 17.754], [9.159, 6.374, 18.649], [7.032, 2.408, 18.535], [4.63, 6.476, 18.629], [2.219, 2.389, 18.616], [11.588, 5.138, 19.653], [9.224, 1.022, 19.83], [6.789, 5.022, 19.555], [4.671, 1.169, 19.6], [7.05, 7.818, 20.731], [4.513, 3.651, 20.787], [11.436, 7.757, 20.572], [9.284, 3.756, 20.432]]}}], "notes_on_the_results": {"notes": ["the search could add or remove atoms at the chemical potentials given, as if from a reservoir, and the interface energy includes what that gained; had the two crystals been their only source, with pure elements left over, the same cells would give 1.90 J/m², or less if those elements reacted in turn"]}, "run_times": ["structure search with the learned potential PET-MAD, 2 runs (154 to 204 atoms): 984 to 997 s each on 16 vCPUs (AMD EPYC).", "r²SCAN relaxation in our DFT code, 2 runs (154 to 204 atoms): 161 to 166 s each on 16 vCPUs (AMD EPYC, Intel Xeon).", "r²SCAN single point in our DFT code (154 atoms): 649 s on 16 vCPUs (Intel Xeon).", "r²SCAN single point in our DFT code (204 atoms): 237 s on 16 vCPUs (Intel Xeon)."]}